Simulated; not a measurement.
{"formula": "MnPd", "space_group": "P4/mmm", "property": "a structure, formation energy and energy above competing phases from up to four learned potentials", "method": {"name": "a look by learned potentials, starting from the crystal as relaxed in r²SCAN", "program": "UPET 0.3.1; MACE 0.3.16; ASE 3.30", "run_in": "the learned potential PET-OMATPES", "as_run": ["Learned potentials relaxed the crystal again, with its symmetry kept, so the structure and all values here come from their relaxations and not from DFT's. They give no moments and no gap. This is PET-OMATPES's structure."], "in_general": "Up to four learned potentials, and not DFT, relax the crystal, its elements and its likeliest competing phases: PET-MAD 1.6 and PET-OMATPES, which learned r²SCAN, and PET-OMat and MACE-MPA-0, which learned PBE. The first that suits it gives the values. None has dispersion or tells magnetic orders apart. For nine in ten dense, nonmagnetic crystals, volume was within 1% of r²SCAN's, and energy above competing phases within 25 meV per atom. ASE relaxes each structure, and our own scripts compare their energies. A gas is taken as a solid, with a fixed correction to r²SCAN's gas in the potentials that learned that functional.", "caveats": ["In our tests against r²SCAN, PET-OMATPES's formation energies were typically 0.05 eV too low for each Mn (with a scatter of 0.07)."]}, "notes": ["potential | learned from | space group | volume (Å³ per atom) | formation energy (eV per atom) | height above the lowest mixture (meV per atom) | height above the formula's lowest other listed structure (meV per atom)", "In our tests against r²SCAN, PET-OMATPES's formation energies were typically 0.05 eV too low for each Mn (with a scatter of 0.07).", "Fixed settings of the potentials' relaxations of a crystal and its competing phases, unless a run says otherwise: BFGS moves the atoms and the cell together, in steps of up to 0.15 Å, until the forces are under 0.003 eV/Å or ten energies in a row lie within 0.04 meV per atom. It stops after 300 steps, or fewer in a cell of over 20 atoms, and has then settled only if its energy moved by under 2 meV per atom in the last fifth of those steps."], "structure": {"cell": {"a": 2.847, "c": 3.626}, "sites": [["Mn", "1a", 0, 0, 0], ["Pd", "1d", 0.5, 0.5, 0.5]], "relaxed_in": "r²SCAN", "starting_structure": "a calculated one from the Materials Project"}, "values": {"volume_in_a_learned_potential_at_its_own_relaxed_structure_in_Å³_per_atom": 15.03, "formation_energy_in_a_learned_potential_at_its_own_relaxed_structures_in_eV_per_atom": -0.544, "energy_above_competing_phases_in_a_learned_potential_at_its_own_relaxed_structures_in_meV_per_atom": -79}, "notes_on_the_results": {"notes": ["Learned potentials relaxed the crystal again, with its symmetry kept, so the structure and all values here come from their relaxations and not from DFT's. They give no moments and no gap. This is PET-OMATPES's structure.", "Relaxed MnPd: space group P4/mmm, 2 atoms in the primitive cell, 15.03 Å³ per atom, 8.91 g/cm³", "{\"group\": \"P4/mmm\", \"cell\": {\"a\": 2.998, \"c\": 3.345}, \"sites\": [[\"Mn\", \"1a\", 0, 0, 0], [\"Pd\", \"1d\", 0.5, 0.5, 0.5]]}", "Neighbours: Mn has 8 Pd at 2.70 Å and 4 Mn at 3.00 Å. Pd has 8 Mn at 2.70 Å and 4 Pd at 3.00 Å.", "PET-OMATPES | r²SCAN | P4/mmm | 15.03 | −0.544 | −79 | −6", "PET-OMat | PBE | P4/mmm | 15.19 | −0.175 | 15 | −1", "MACE-MPA-0 | PBE | Pm-3m | 15.20 | −0.201 | −5 | 0", "Each potential's energies are on its own scale. It relaxed the elements too, and the listed phases that were likeliest to compete: 2 compounds of other formulas and one other structure of this formula. In PET-OMATPES the energy above these competing phases is −79 meV per atom, which is the height above the mixture.", "PET-MAD is left out, since it learned from calculations without spin. Given the above, the following numbers count as no result, and can be far off. PET-MAD gave a volume of 12.59 Å³ per atom, a formation energy of 0.311 eV per atom, a height of 311 meV per atom above the lowest mixture and a height of −318 meV per atom above the formula's lowest other listed structure.", "In PET-OMATPES, PET-OMat and MACE-MPA-0, the lowest mixture is 89% Mn₇Pd₉ (from the Materials Project, space group I4/mmm) and 11% elemental Mn (space group I-43m), by atoms. In PET-MAD, it is 50% elemental Mn (space group I-43m) and 50% elemental Pd (space group Fm-3m), by atoms. In each potential, the formula's lowest other listed structure is MnPd (from the Materials Project, space group Pm-3m).", "Relaxing the crystal took 7 steps in PET-OMATPES (from PET-OMat's result), 11 steps in PET-OMat and 13 steps in MACE-MPA-0."]}, "run_times": {"this_calculation": ["The learned potentials MACE-MPA-0, PET-MAD, PET-OMat and PET-OMATPES, relaxation in each, 8 runs: from 15 s (4 atoms) to 28 s (16 atoms) on 4 vCPUs, summing to 2.8 min."]}}